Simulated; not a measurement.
{"formula": "GaAlO3", "space_group": "R32", "property": "pair of antisites", "of": {"defect": "Al and Ga on each other's sites", "charge": 0}, "method": {"name": "r²SCAN supercell, relaxed in a fixed cell", "program": "dft", "known_error": "It wasn't checked against measurement; in seven tests a larger cell changed it by up to 0.34 eV, and may change it by more where the two atoms aren't neighbours or leave their sites."}, "notes": ["Two nearby atoms of unlike elements, from among Al and Ga, were exchanged in a supercell of 120 atoms that repeats every 10.5 Å, and all atoms were relaxed in the fixed cell.", "Only the neutral defect was calculated, though in a crystal with a gap a charged one may cost less.", "The remaining notes are on the crystal's structure and ground state.", "The gap in r²SCAN is typically 20 to 30% too narrow, by our tests."], "values": {"energy_to_exchange_two_nearby_atoms_eV": 0.01}, "structure": {"cell": {"a": 4.876, "c": 13.212}, "sites": [["Ga", "6c", 0, 0, 0.1043], ["Al", "6c", 0, 0, 0.3971], ["O", "9d", 0.3165, 0, 0], ["O", "9e", 0.7055, 0, 0.5]], "relaxed_in": "r²SCAN", "starting_structure": "an ordered model of a disordered alloy, made by putting other elements into a structure from the Materials Project or the Crystallography Open Database and relaxing it with the learned potential PET-OMat"}, "ground_state": {"method": "r²SCAN", "program": "dft", "energy_above_hull_meV_per_atom": 20, "magnetic_order": "none"}, "notes_on_the_results": {"notes": ["The pair is Al–Ga (2.87 Å), whose exchange takes 0.01 eV.", "The mean distance to the atoms that were nearest to each site goes from 1.92 to 1.98 Å with Ga on Al's site (6 O, which end at 1.91 to 2.06 Å) and from 1.99 to 1.93 Å with Al on Ga's site (6 O).", "The crystal's gap in r²SCAN is 4.96 eV, and the swap leaves no level deep in it, and no free electrons or holes.", "A learned potential (PET-OMat) gave DFT its first guess, and found no other low minimum by pushing the atoms around this pair, leaving aside any in which it goes back."]}, "run_times": {"this_property": ["The learned potential PET-OMat, relaxations of a supercell with an antisite pair (120 atoms, 1 defect position): 36 s on 16 vCPUs (Intel Xeon).", "r²SCAN relaxation in a fixed cell, 2 runs (120 atoms, 8 k-points, 4 steps): 41 to 49 s each on 16 vCPUs (AMD EPYC).", "r²SCAN single point, 3 runs (120 atoms): from 59 s to 70 s (both of those: 8 k-points, spin-polarised) on 16 vCPUs (AMD EPYC), summing to 3.3 min.", "r²SCAN single point, 2 runs (10 atoms): 9 s (96 k-points) and 15 s (216 k-points) on 4 vCPUs (AMD EPYC).", "Together these used 88 vCPU-minutes.", "Its runs, timed or not, include those on the perfect crystal."]}}